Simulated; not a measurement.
{"material": "amorphous Ta₀.₇In₀.₃O₂.₂ on GaN", "family": "amorphous insulators on GaN and silicon carbide", "design": {"channel": "GaN", "host": "Ta", "guest": "In", "share": 0.3, "nitrogen": 0}, "what": "band alignment of amorphous Ta₀.₇In₀.₃O₂.₂ on GaN(0001)", "method": "The line-up is the mean of 10 stacks in r²SCAN, and the insulator's edges are the median of 6 vibrating cells in dielectric-dependent PBE0. All were quenched with the learned potential PET-MAD. The channel's edges are HSE06's, with spin–orbit coupling. The code is our DFT code, but for the channel's lattice and spin–orbit shift and the permittivity, which are VASP's. The interfaces are abrupt, with no interlayer. A stack has a gap if r²SCAN gives it over 0.3 eV at its one k-point. The others are averaged in, and the barriers are unsound if they are the majority. The optical permittivity is from r²SCAN in VASP.", "check_against_measurements": {"summary": "Barriers for holes were compared with 18 photoemission values from three groups, mostly of simple oxides on GaN. A change of insulator within one group's values was 0.63 eV off, against 1.03 eV for predicting no change, but among the metal oxides alone it was hardly better than predicting no change. Barriers for electrons failed the same check (1.6 eV off, no better than no change), and oxynitrides, the interface's own dipole and the other properties are unchecked.", "properties": {"barrier for holes": {"bar": "missed, with an error in a change of 0.63 eV, where 0.5 was allowed and predicting no change gives 1.03", "least_change_taken_as_resolved": "0.65 eV"}}, "failed": {"barrier for electrons": "an error in a change of 1.63 eV, against a bar of 0.50 and 1.60 for predicting no change"}}, "known_limit": "Against 12 measured cases on GaN and SiC, ten of this method's conduction edges were within about 0.8 eV, as often high as low. MgO's was about 3 eV too low, and that of an oxide of Al and Ti 1.5 eV too high. So a change in the barrier for electrons between insulators was no better than predicting none.", "caveats": ["By our own rule, a cell is partly crystallised if its cations' strongest Bragg peak is over half a perfect crystal's. Glassy ones have 0.15 to 0.4 of it, and some lie between.", "The hybrid's gaps of these glasses can miss those of real films by about 2 eV either way. Silica's is 9.9 eV against a measured 8.9 (Afanas'ev and Stesmans, 2000), and MgO's barriers on GaN are 2.3 eV for holes and 0.1 for electrons, against a measured 1.2 and 2.8 (Supardan and colleagues, 2019)."], "against_photoemission": "This very pair wasn't compared. In the check's Ta₂O₅ on GaN, the insulator's conduction edge over the channel's valence edge is 0.78 eV above one group's measured value, and the barrier for holes is 0.44 eV above one group's measured value. This design may miss by another amount.", "percent_of_stacks_with_a_gap": 100.0, "channel_gap_ev": 3.154, "values": {"electron_barrier_ev": 0.999, "hole_barrier_ev": 1.259, "insulator_gap_ev": 5.412, "density_g_cm3": 6.714, "optical_permittivity": 3.794}, "standard_errors_of_sampling": {"electron_barrier_ev": 0.104, "hole_barrier_ev": 0.086, "insulator_gap_ev": 0.083, "density_g_cm3": 0.079, "optical_permittivity": 0.051}, "partly_crystallised_but_counted_with_the_rest": {"stacks": "0 of 10", "cells_of_the_glass": "0 of 6"}, "definitions": "The barrier for holes is the channel's valence edge less the insulator's, and that for electrons is the insulator's conduction edge less the channel's. By our own rule, the glass's valence edge passes over one filled level for every 20 anions, which in oxides usually puts it 0.2 to 0.7 eV under the highest, and with nitrogen can put it further. Its conduction edge passes over up to as many empty levels that are spread over fewer than ten atoms.", "run_times": ["r²SCAN and HSE06 on the channel's crystal in our DFT code (4 atoms): 11 s on 16 vCPUs (Intel Xeon).", "melt, quench and vibrations of the glass with PET-MAD, 6 runs (96 atoms): 2,368 to 2,606 s each on 4 vCPUs (AMD EPYC).", "r²SCAN relaxation of the glass in our DFT code, 6 runs (96 atoms): 243 to 528 s each on 16 vCPUs (AMD EPYC).", "levels of the glass in our DFT code, once with HSE06 and twice with dielectric-dependent PBE0, 6 runs (96 atoms): 219 to 619 s each on 16 vCPUs (AMD EPYC, Intel Xeon).", "melt and quench of the insulator on the channel with PET-MAD, 10 runs (286 atoms): 1,297 to 4,021 s each on 16 vCPUs (AMD EPYC).", "r²SCAN relaxation of the stack in our DFT code, 10 runs (376 atoms): 356 to 1,114 s each on 16 vCPUs (AMD EPYC, Intel Xeon)."]}